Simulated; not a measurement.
{"formula": "CsTlNbCl6", "space_group": "C2/c", "property": "band gap", "method": {"name": "HSE06, without phonons or spin–orbit coupling", "program": "dft", "known_error": "In our one test on a magnet of a 4d or 5d metal HSE06's gap was about 2 eV wider than the measured one, and in 44 magnetic insulators of 3d metals it missed by 0.7 eV on average."}, "notes": ["The least direct gap is taken within one spin.", "Spin–orbit coupling, which is left out, may narrow this gap.", "In our tests on 202 insulators with thallium, it took 0.15 eV off the gap in the median, and up to 1.0.", "HSE06's band edges were sought on its k-mesh, at points where the ground state's bands lie at or near their edges, and where its own levels pointed to a narrower gap. So a place that symmetry doesn't fix is usually taken from those bands, and is only rough.", "An atomic sphere holds only a third to three quarters of a 4d or 5d ion's spin.", "Coordinates of k are in the reciprocal axes of the conventional cell.", "The remaining notes are on the crystal's structure and ground state.", "r²SCAN+rVV10 can choose the wrong magnetic order, or give one to a crystal that really has none."], "caution": "The crystal's structure or ground state is in some doubt; see the notes after the results.", "structure": {"cell": {"a": 8.329, "b": 10.824, "c": 13.104, "beta": 95.51}, "sites": [["Cs", "4a", 0, 0, 0], ["Tl", "4e", 0, 0.2647, 0.25], ["Nb", "4e", 0, 0.657, 0.25], ["Cl", "8f", 0.1561, 0.4955, 0.342], ["Cl", "8f", 0.1731, 0.3357, 0.6137], ["Cl", "8f", 0.1743, 0.1902, 0.8426]], "relaxed_in": "r²SCAN+rVV10", "starting_structure": "a calculated one from the Alexandria database"}, "values": {"band_gap_eV": 1.56, "gap_type": "indirect", "valence_top_at": "zone-boundary point k = (0, 1, 0)", "conduction_bottom_at": "near k = (0.43, 0, −0.25)", "least_direct_gap_eV": 1.64, "least_direct_gap_at": "zone-boundary point k = (0, 1, 0)", "band_gap_with_spin_orbit_eV": null, "sizes_of_the_largest_moments_within_atomic_spheres_μB": {"Nb": 0.64}}, "ground_state": {"method": "r²SCAN+rVV10", "program": "dft", "energy_above_hull_meV_per_atom": 93, "band_gap_eV": 0.44, "band_gap_with_spin_orbit_eV": 0.44, "magnetic_order": "ferromagnetic", "kind_of_order_is_decided_in_this_method": false}, "notes_on_the_results": {"notes": ["Both edges belong to the majority spin.", "HSE06 with spin–orbit coupling isn't set up here for magnets. The change that the coupling makes in r²SCAN+rVV10 would leave a gap of 1.56 eV, but what it does to this partly filled shell there needn't hold in HSE06.", "The remaining notes are on the crystal's structure and ground state.", "The crystal's relaxation moved far from the starting structure.", "The crystal's relaxation began in space group P-31c with 18 atoms in the primitive cell, and didn't keep that symmetry.", "The magnetic order is undecided, since the lowest states are too close to rank with confidence.", "The gap depends on the order: in r²SCAN+rVV10 and on the same k-points, another state, with opposed spins and no net moment, has a gap that is 0.05 eV wider."]}, "run_times": {"this_property": ["HSE06 single point with band energies (18 atoms, 16 k-points, bands at 6 k-points, spin-polarised): 2.4 min on 16 vCPUs (Intel Xeon)."]}}